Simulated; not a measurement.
{"formula": "Hf4RhAl", "space_group": "I422", "property": "plasma frequency and Fermi velocity", "method": {"name": "r²SCAN", "program": "The DFT code and BoltzTraP2 26.3.1", "known_error": "In our tests on 28 metals, its plasma frequencies missed the measured ones by 13% in the median and were mostly too high, most of all in the magnets Fe and FeSn, at 1.7 and 2.6 times the measured."}, "notes": ["BoltzTraP2 interpolated the bands from 196 irreducible k-points. The sums over the Fermi surface are at 300 K, without spin–orbit coupling. The plasma frequency is Drude's, unscreened. All electrons are taken to have one mean free path λ, which isn't calculated. Correlations that make electrons heavier are left out."], "structure": {"cell": {"a": 6.663, "c": 5.275}, "sites": [["Hf", "8j", 0.3419, 0.8419, 0.25], ["Rh", "2a", 0, 0, 0], ["Al", "2b", 0, 0, 0.5]], "relaxed_in": "r²SCAN", "starting_structure": "a calculated one from the Alexandria database"}, "values": {"plasma_frequency_eV": 2.95, "rms_fermi_velocity_1e5_m_per_s": 3.24, "resistivity_times_mean_free_path_1e-16_ohm_m2": 19.4, "lowest_plasma_frequency_eV": 1.65, "highest_plasma_frequency_eV": 4.55, "resistivity_times_mean_free_path_along_best_axis_1e-16_ohm_m2": 8.49, "resistivity_times_mean_free_path_along_worst_axis_1e-16_ohm_m2": 54.6}, "ground_state": {"method": "r²SCAN", "program": "dft", "energy_above_hull_meV_per_atom": 63, "magnetic_order": "none"}, "notes_on_the_results": {"notes": ["The plasma frequency is 1.65 eV in the ab plane and 4.55 along c, with a root mean square of 2.95. On their own k-mesh, these sums have 0.62 states per eV and atom at the Fermi level.", "The resistivity times λ is 54.6 × 10⁻¹⁶ Ω m² in the ab plane and 8.49 along c, with a harmonic mean of 19.4."]}, "run_times": {"this_property": ["r²SCAN single point with band energies, 2 runs (6 atoms, 360 k-points): 10 s (bands at 75 k-points) and 17 s (bands at 196 k-points) on 4 vCPUs (AMD EPYC).", "r²SCAN single point with band energies (6 atoms, 360 k-points, bands at 320 k-points): 18 s on 16 vCPUs (Intel Xeon).", "BoltzTraP2, band interpolation and Boltzmann transport, 2 runs (6 atoms, 6 bands): 3 s (75 irreducible k-points) and 4 s (196 irreducible k-points) on 4 vCPUs (AMD EPYC).", "Together these used 7.1 vCPU-minutes."]}}